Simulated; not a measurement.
{"formula": "Mg16CuAl12", "space_group": "Cm", "property": "orbital make-up of the electronic states", "method": {"name": "r²SCAN, with Löwdin's projections of the states", "program": "our DFT code", "known_error": "In our tests on 61 crystals, our DFT code and VASP agreed within 0.05 eV on a centre and 1 point on a share nine times in ten, but another choice of orbitals often changes a share by 10 to 60% of itself, and typically moves a centre by 0.1 eV, or by 0.3 for an early metal's d and 0.7 for a metal's p."}, "notes": ["Our DFT code projects the states on free atoms' orbitals, made orthogonal by Löwdin's method, and our own script averages over energy, so counts and shares are approximate.", "A shell's centre is the mean energy of the middle 80% of its filled states, over all its element's atoms, and its marks are the means around their 10% and 90% points. Its count includes its share of the bonds, so a formally empty shell has one too.", "Energies are from the Fermi level, and states are counted down to −12 eV, or −17 for Al 3p. A shell may have gaps between its marks, so its centre is a mean and needn't be a level. Weight in a distant band can pull a mark far out, and the centre too.", "Densities of states are of both spins, and are converged to about 5%, except beside narrow peaks and in dips. Those at the Fermi level are averaged over about 0.1 eV, so beside a steep edge they take in its tail."], "caution": "Some of these results are doubtful; see the notes after them.", "values": {"filled_shells": {"Cu 3d": {"electrons_per_atom": 9.8, "centre_eV": -3.48, "lower_mark_eV": -4.0, "upper_mark_eV": -2.8}, "Al 3p": {"electrons_per_atom": 3.0, "centre_eV": -3.26, "lower_mark_eV": -6.6, "upper_mark_eV": -0.9}}, "states_at_the_fermi_level_per_eV_per_atom": 0.3, "mean_states_per_eV_per_atom_in_ranges_from_the_fermi_level": {"−1.5 to 0 eV": 0.34, "−0.3 to 0 eV": 0.33, "0 to 0.3 eV": 0.31, "0 to 1.5 eV": 0.4}, "shares_at_the_fermi_level_percent": {"Al 3p": 39, "Cu 3d": 1, "the rest": 60}, "states_at_the_fermi_level_per_eV_per_atom_of_its_element": {"Cu 3d": 0.065, "Al 3p": 0.28}}, "structure": {"cell": {"a": 10.384, "b": 14.629, "c": 8.959, "beta": 124.55}, "sites": [["Mg", "2a", 0, 0, 0], ["Mg", "2a", 0.0095, 0, 0.356], ["Mg", "2a", 0.3156, 0, 0.0572], ["Mg", "2a", 0.3813, 0, 0.6878], ["Mg", "4b", 0.018, 0.3086, 0.6617], ["Mg", "4b", 0.0469, 0.3677, 0.3604], ["Mg", "4b", 0.2033, 0.2013, 0.0304], ["Mg", "4b", 0.3297, 0.3258, 0.3541], ["Mg", "4b", 0.3466, 0.3409, 0.7504], ["Mg", "4b", 0.4483, 0.1548, 0.9509], ["Cu", "2a", 0.6791, 0, 0.7058], ["Al", "2a", 0.6428, 0, 0.1772], ["Al", "2a", 0.8176, 0, 0.5433], ["Al", "4b", 0.0974, 0.0928, 0.7139], ["Al", "4b", 0.186, 0.1854, 0.5324], ["Al", "4b", 0.2302, 0.408, 0.9812], ["Al", "4b", 0.2695, 0.0912, 0.3372], ["Al", "4b", 0.4987, 0.3133, 0.1635]], "relaxed_in": "r²SCAN", "starting_structure": "a calculated one from the Alexandria database"}, "ground_state": {"method": "r²SCAN", "program": "our DFT code", "energy_above_hull_meV_per_atom": 22, "magnetic_order": "none"}, "notes_on_the_results": {"notes": ["Within 1.5 eV of the Fermi level the density of states, per eV and atom and averaged over about 0.1 eV, is highest (0.49) at +0.65 eV. Within 1.5 eV of the Fermi level it is lowest (0.23) at −0.50 eV.", "The rest of the states lies in shells that aren't named, such as most elements' outer s, or in no orbital, as between the atoms. At the Fermi level it is so large that the named shells are a poor description. Most metals' empty p shells aren't projected on, so their neighbours' counts and shares take in part of that weight."]}, "run_times": {"this_property": ["Our DFT code, r²SCAN single point with density of states (29 atoms, 5×5×5 k-mesh, 9×9×9 k-mesh for the density of states): 3.3 min on 16 vCPUs (AMD EPYC)."]}}